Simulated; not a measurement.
{"formula": "SrCa5S6", "space_group": "C2/m", "property": "point defect", "of": {"defect": "S vacancy", "site": ["S", "8j", 0.2446, 0.3294, 0.746]}, "method": {"name": "DD-RSH-CAM supercell at one k-point, with the atoms held where r²SCAN left them after a search in PBEsol, and corrected for its size", "program": "VASP 6.6.1, with our DFT code for the band gap and the permittivities, and pydefect 0.10.1 for the correction", "known_error": "Seven anion vacancies' levels were 0.2 eV from measured ones on average."}, "notes": ["Charges from +2 to 0 were calculated, in a supercell of 48 atoms whose images lie 10.8 Å apart. There, at one mean-value k-point, away from Γ, VASP relaxed seven defect structures with PBEsol, and then, with r²SCAN, the best at each charge that the defect held. A relaxation stops, often at its first step in the second functional, once it is predicted to gain under 4 meV more in the first or 8 meV in the second, and that gain is counted. One that runs out of steps may have up to 50 meV left. The size correction (after Kumagai and Oba) uses a static permittivity of 11.0. Of two sites it is on the one that is lowest at a charge of +2, by 0.10 eV in PBEsol. Its other charges were started only there, and on another site its levels may differ.", "The remaining notes are on the crystal's structure and ground state.", "The gap in r²SCAN is typically 20 to 30% too narrow, by our tests."], "caution": "Some of these results are doubtful; see the notes after them.", "structure": {"cell": {"a": 7.053, "b": 12.215, "c": 7.05, "beta": 109.49}, "sites": [["Sr", "2a", 0, 0, 0], ["Ca", "2d", 0, 0.5, 0.5], ["Ca", "4g", 0, 0.3331, 0], ["Ca", "4h", 0, 0.1664, 0.5], ["S", "4i", 0.2561, 0, 0.7447], ["S", "8j", 0.2446, 0.3294, 0.746]], "relaxed_in": "r²SCAN", "starting_structure": "a calculated one from the Alexandria database"}, "values": {"host_band_gap_eV": 4.23, "stable_charges": [2, 1, 0], "further_charges_may_be_stable": true, "transition_levels": [{"charges": "+2/+1", "above_valence_band_eV": 2.23, "below_conduction_band_eV": 2.0}, {"charges": "+1/0", "above_valence_band_eV": 3.32, "below_conduction_band_eV": 0.91}]}, "ground_state": {"method": "r²SCAN", "program": "our DFT code", "energy_above_hull_meV_per_atom": 10, "magnetic_order": "none"}, "notes_on_the_results": {"notes": ["VASP then ran DD-RSH-CAM on three of the defect's structures and on the perfect cell, with the atoms held. Those are the states that were stable in r²SCAN or might become so, and the hybrid hasn't tested any other charge. The valence-band top is the perfect cell's highest level, moved by r²SCAN's step from its k-point to the true top, and the gap of 4.2 eV is DD-RSH-CAM's by our DFT code. DD-RSH-CAM's share of exact exchange falls from 100% at short range to 22% at long range, which is the inverse of the crystal's electronic permittivity, and is half way between at 0.4 Å.", "As the Fermi level rises through the gap, the defect's charge goes from +2 to +1, then 0. (+2/+1) lies 2.23 eV above the valence-band top and 2.00 eV below the conduction-band bottom. (+1/0) lies 3.32 eV above the valence-band top and 0.91 eV below the conduction-band bottom. No negative state was found to be stable in the gap.", "Counting from the valence-band top, the study from r²SCAN's energies, in HSE06's gap of 3.4 eV, has (+2/+1) at 1.74 eV; (+1/0) at 2.89 eV. That puts (+2/+1) 1.69 eV and (+1/0) 0.54 eV below HSE06's conduction-band bottom.", "At a charge of +2, its 5 nearest Ca (at first 2.82 to 2.89 Å away) move about 0.25 Å outwards, and its nearest Sr (at first 2.94 Å away) moves about 0.1 Å outwards. At a charge of +1, with one unpaired electron and 61% of the atoms' spin on one Sr and five Ca, its 5 nearest Ca (at first 2.82 to 2.89 Å away) move about 0.1 Å outwards, and its nearest Sr (at first 2.94 Å away) moves by under 0.05 Å on average. At a charge of 0, its 5 nearest Ca (at first 2.82 to 2.89 Å away) move by under 0.05 Å on average, and its nearest Sr (at first 2.94 Å away) moves about 0.1 Å inwards.", "No run was made at a negative charge, since the search stops where PBEsol shows no level of the defect's own for more electrons, so such a state isn't ruled out."]}, "run_times": {"this_property": ["Our DFT code, r²SCAN DFPT permittivity and Born charges with their ground state (12 atoms, 36 k-points, further k-points of its own for the field's response): 18 s on 16 vCPUs (AMD EPYC).", "Our DFT code, RPA@r²SCAN dielectric matrix at one q-point with its ground state (12 atoms, 3 k-points, 1,194 empty bands, 150 eV screening cutoff): 31 s on 16 vCPUs (Intel Xeon).", "Our DFT code, DD-RSH-CAM single point (12 atoms, 36 k-points): 68 s on 16 vCPUs (Intel Xeon).", "Our DFT code, DD-RSH-CAM's screened stand-in single point with band energies (12 atoms, 36 k-points, bands at 1 k-point): 73 s on 16 vCPUs (Intel Xeon).", "Our DFT code, r²SCAN single point (12 atoms, 36 k-points): 7 s on 4 vCPUs (AMD EPYC).", "Our DFT code, HSE06 single point with band energies (12 atoms, 36 k-points, bands at 1 k-point): 30 s on 16 vCPUs (AMD EPYC).", "Our DFT code, r²SCAN single point with band energies (12 atoms, 4×4×4 k-mesh, bands at 4 k-points): 8 s on 4 vCPUs (AMD EPYC).", "Our DFT code, r²SCAN DFPT Γ-point phonons, permittivity and Born charges with their ground state (12 atoms, 36 k-points, further k-points of its own for the field's response): 26 s on 16 vCPUs (AMD EPYC).", "pydefect, finite-size charge corrections, 9 runs: 1 to 2 s each on 4 vCPUs (AMD EPYC), summing to 14 s.", "Its runs, timed or not, include those on the perfect crystal, and the semilocal search for the defect's structures."]}}